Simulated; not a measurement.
{"formula": "CaZnOSe", "space_group": "Cmc2_1", "property": "orbital make-up of the electronic states", "method": {"name": "r²SCAN, with Löwdin's projections of the states", "program": "our DFT code", "known_error": "In our tests on 61 crystals, our DFT code and VASP agreed within 0.05 eV on a centre and 1 point on a share nine times in ten, but another choice of orbitals often changes a share by 10 to 60% of itself, and typically moves a centre by 0.1 eV, or by 0.3 for an early metal's d and 0.7 for a metal's p."}, "notes": ["Our DFT code projects the states on free atoms' orbitals, made orthogonal by Löwdin's method, and our own script averages over energy, so counts and shares are approximate.", "A shell's centre is the mean energy of the middle 80% of its filled states, over all its element's atoms, and its marks are the means around their 10% and 90% points. Its count includes its share of the bonds, so a formally empty shell has one too.", "What a shell has below the lowest energy that is counted, as in the 2s bands of N, O and F, is left out, so its count can be short.", "In our tests against measurement (in arXiv:1505.05245 and arXiv:2007.11150), r²SCAN put the d states of Zn and Cd 1.6 to 3.2 eV too high.", "Energies are from the valence-band top, and states are counted down to −12 eV, or −17 for Zn 3d. A shell may have gaps between its marks, so its centre is a mean and needn't be a level. Weight in a distant band can pull a mark far out, and the centre too.", "The shares of the highest filled and the lowest empty state are means over any states that are degenerate with them. Those within 0.3 eV can differ, since a flatter band nearby can outweigh that state.", "The empty d shell of Ca is projected on for the shares, and not for the counts.", "The d shell of Ca is wide enough to take in part of the neighbours' states, so its weight in the filled states can be too high.", "These states are calculated without spin–orbit coupling, which would split Se 4p.", "The remaining notes are on the crystal's structure and ground state.", "The gap in r²SCAN is typically 20 to 30% too narrow, by our tests."], "caution": "Some of these results are doubtful; see the notes after them.", "structure": {"cell": {"a": 3.873, "b": 13.333, "c": 5.888}, "sites": [["Ca", "4a", 0, 0.1541, 0], ["Zn", "4a", 0, 0.442, 0.1115], ["O", "4a", 0, 0.4338, 0.4462], ["Se", "4a", 0, 0.1639, 0.4966]], "relaxed_in": "r²SCAN", "starting_structure": "a calculated one from the Open Quantum Materials Database"}, "values": {"filled_shells": {"Zn 3d": {"electrons_per_atom": 9.9, "centre_eV": -5.75, "lower_mark_eV": -6.2, "upper_mark_eV": -4.3}, "O 2p": {"electrons_per_atom": 5.4, "centre_eV": -2.74, "lower_mark_eV": -5.6, "upper_mark_eV": -1.2}, "Se 4p": {"electrons_per_atom": 5.3, "centre_eV": -1.84, "lower_mark_eV": -4.2, "upper_mark_eV": -0.7}}, "shares_within_0.3_eV_of_the_valence_band_top_percent": {"Se 4p": 79, "O 2p": 11, "Zn 3d": 5, "Ca 3d": 2, "the rest": 2}, "shares_within_0.3_eV_of_the_conduction_band_bottom_percent": {"Se 4p": 6, "O 2p": 4, "Ca 3d": 3, "the rest": 87}, "shares_of_the_highest_filled_state_percent": {"Se 4p": 82, "O 2p": 11, "Zn 3d": 5, "the rest": 1}, "shares_of_the_lowest_empty_state_percent": {"Se 4p": 3, "O 2p": 3, "Ca 3d": 2, "the rest": 92}}, "ground_state": {"method": "r²SCAN", "program": "our DFT code", "energy_above_hull_meV_per_atom": 36, "magnetic_order": "none"}, "notes_on_the_results": {"notes": ["The rest of the states lies in shells that aren't named, such as most elements' outer s, or in no orbital, as between the atoms. At the conduction-band bottom it is so large that the named shells are a poor description. Most metals' empty p shells aren't projected on, so their neighbours' counts and shares take in part of that weight."]}, "run_times": {"this_property": ["Our DFT code, r²SCAN single point with density of states, 2 runs (8 atoms, 245 k-points, 2,250-point k-mesh for the density of states): 34 s each on 16 vCPUs (AMD EPYC).", "Of these, the runs added for the analysis of the shells (methods run: r²SCAN) used 9.1 vCPU-minutes.", "Of these, the runs added for the analysis of the band edges (methods run: r²SCAN) used 9.1 vCPU-minutes.", "A calculation may also rest on runs that weren't added for it."]}}